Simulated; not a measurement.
{"formula": "YAu2In", "space_group": "Fm-3m", "property": "phonon-limited electrical resistivity", "method": {"name": "Harmonic phonons and their coupling to the electrons by linear response in r²SCAN, without spin–orbit coupling, and then the Boltzmann equation, whose result our own script scales to the converged plasma energy", "program": "dft", "known_error": "In our tests it gave 0.35 to 1.6 times the measured resistivities of 37 compounds, and typically 0.85 times."}, "notes": ["The mesh of phonons stands for a supercell 12 Å wide. The electrons' smearing of 0.4 eV, with which the phonons were calculated, can hide a weak charge-density wave. For the sums over the Fermi surface, the phonons and their coupling were interpolated onto a much denser mesh.", "The wire is a square one along an edge of the cubic cell, whose walls scatter every electron diffusely. Wires in other directions may differ: in our two tests on cubic metals, they gave up to 7% more in NiAl, and about twice as much in ReO₃.", "Spin–orbit coupling is left out, which may matter with Au.", "In our tests on 20 superconductors, λ in r²SCAN was typically 1.5 times the value inferred from experiment."], "values": {"resistivity_300K_microohm_cm": 21, "resistivity_rise_300K_percent_per_K": 0.34, "resistivity_77K_microohm_cm": 4.8, "resistivity_of_8nm_wire_along_best_of_three_axes_300K_microohm_cm": 33, "current_weighted_mean_free_path_300K_nm": 5.9, "drude_lifetime_300K_fs": 5.7, "electronic_thermal_conductivity_by_wiedemann_franz_300K_W_per_m_K": 35, "plasma_energy_eV": 6.4, "root_mean_square_fermi_speed_1e6_m_per_s": 0.92, "states_of_both_spins_at_fermi_level_per_eV_per_atom": 0.39, "electron_phonon_coupling_lambda": 0.72, "transport_electron_phonon_coupling": 0.73, "phonon_energy_below_which_half_of_the_transport_coupling_lies_meV": 5.0, "phonon_energy_below_which_half_of_the_resistivity_at_77K_lies_meV": 4.6}, "structure": {"cell": {"a": 6.951}, "sites": [["Y", "4a", 0, 0, 0], ["Au", "8c", 0.25, 0.25, 0.25], ["In", "4b", 0.5, 0.5, 0.5]], "relaxed_in": "r²SCAN", "starting_structure": "a measured one from the Crystallography Open Database"}, "ground_state": {"method": "r²SCAN", "program": "dft", "energy_above_hull_meV_per_atom": 0, "magnetic_order": "none"}, "notes_on_the_results": {"notes": ["In μΩ cm, the resistivity is 1207 times the transport coupling, λ_tr, over the square of the plasma energy in eV, times 0.99 for how fully 300 K excites the phonons, and times 0.98 for the rest: the current favours the states that scatter least, and the bands change within kT of the Fermi level. The rise with temperature and the value at 77 K are by Ziman's formula, which at 77 K lay 10 to 80% above the full Boltzmann equation in our tests.", "The mean free path isn't scaled to the converged plasma energy, and its convergence with the mesh for the Fermi surface wasn't checked. With an eighth of the points on the mesh for the Fermi surface, the resistivity comes out 1% higher, and the wire's differs by 1%. The full mesh's density of states is within 3% of the converged one. The phonons' own mesh wasn't refined. At q = (0.5, 0.5, 0.5) in the reciprocal axes of the cell that is given, where a distortion would double the primitive cell, the phonons are merely interpolated, so an instability there could be missed."]}, "run_times": {"this_property": ["r²SCAN single point (4 atoms, 5×5×5 k-mesh): 2 s on 4 vCPUs (Intel Xeon 6975P-C).", "r²SCAN relaxation, 2 runs (4 atoms, 4 steps): 5 s (432 k-points) and 14 s (14×14×14 k-mesh) on 4 vCPUs.", "r²SCAN DFPT electron–phonon coupling with its ground state, Boltzmann resistivity and Eliashberg equations (4 atoms, 432 k-points, 16-point q-mesh, 8,192-point fine k- and q-mesh): 5.2 min on 16 vCPUs (AMD EPYC).", "Together these used 84 vCPU-minutes."]}}